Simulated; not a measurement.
{"formula": "CsSe2IO8", "space_group": "C2/m", "property": "effective masses", "method": {"name": "r²SCAN without spin–orbit coupling or phonons, as the bare bands' conductivity masses, averaged over each edge's carriers at 300 K", "program": "The DFT code and BoltzTraP2 26.3.1", "known_error": "We have no test on bands as narrow as its holes', whose masses depend strongly on the functional, and whose real carriers often hop as small polarons, while in our tests the electrons' masses of 12 semiconductors were 8% off HSE06's."}, "notes": ["A carrier's mass is the harmonic mean over directions.", "The distance to the next band is the least at one k-point, among the states within 0.1 eV of the edge.", "Spin–orbit coupling on its heavy atoms can change the masses markedly.", "Values are capped at 50 mₑ. A heavier mass is only rough, and the interpolation's noise can make it far too light.", "Coordinates of k are in the reciprocal axes of the conventional cell.", "The remaining notes are on the crystal's structure and ground state.", "The gap in r²SCAN is typically 20 to 30% too narrow, by our tests."], "caution": "Some of these results are doubtful; see the notes after them.", "values": {"electron_mass_mₑ": 0.82, "electron_masses_by_direction_mₑ": {"along b": 0.3, "at 20° from the normal to the bc plane": 3.7, "at 20° from c": 25}, "electron_density_of_states_mass_mₑ": 3.2, "effective_density_of_conduction_states_at_300_K_per_cm3": 1.5e+20, "conduction_bottom_at": "near k = (0.22, 0, 0.37)", "distance_to_the_next_conduction_band_eV": 1.27, "hole_mass_mₑ": 6.8, "hole_masses_by_direction_mₑ": {"along b": 3.7, "at 2° from a": 6.1, "at 2° from the normal to the ab plane": "over 50"}, "hole_density_of_states_mass_mₑ": 12, "effective_density_of_valence_states_at_300_K_per_cm3": 1.1e+21, "valence_top_at": "near k = (1, 0.37, −0.39)", "distance_to_the_next_valence_band_eV": 0.5}, "structure": {"cell": {"a": 11.416, "b": 5.487, "c": 7.782, "beta": 116.48}, "sites": [["Cs", "2a", 0, 0, 0], ["Se", "4i", 0.2027, 0, 0.6585], ["I", "2d", 0, 0.5, 0.5], ["O", "4i", 0.1769, 0, 0.4373], ["O", "4i", 0.3504, 0, 0.8259], ["O", "8j", 0.1214, 0.2362, 0.7033]], "relaxed_in": "r²SCAN", "starting_structure": "a calculated one from the Alexandria database"}, "ground_state": {"method": "r²SCAN", "program": "dft", "energy_above_hull_meV_per_atom": 23, "magnetic_order": "none"}, "notes_on_the_results": {"notes": ["Holes, whose edge lies at a point near k = (1, 0.37, −0.39): 3.74 mₑ along b, 6.10 at 2° from a and 100 at 2° from the normal to the ab plane, with a harmonic mean of 6.80. Their density-of-states mass, with all bands and valleys, is 12.4 mₑ. At the edge's own wavevector, the next band lies 0.54 eV lower. Among the states within 0.1 eV of the edge, that vertical distance falls to about 0.50 eV.", "HSE06 puts the conduction bottom at zone-boundary point k = (0, 0, 0.5), so the electrons' masses may differ from these.", "HSE06 puts the valence top near k = (1, 0.33, −0.5), so the holes' masses may differ from these."]}, "run_times": {"this_property": ["r²SCAN single point with band energies, 3 runs (12 atoms, 48 k-points): from 10 s (bands at 9 k-points) to 22 s (bands at 72 k-points) on 4 vCPUs (Intel Xeon), summing to 44 s.", "r²SCAN single point with band energies, 4 runs (12 atoms, 48 k-points): from 5 s (bands at 290 k-points) to 17 s (bands at 320 k-points) on 16 vCPUs, summing to 48 s.", "BoltzTraP2, band interpolation and Boltzmann transport (12 atoms, 2 bands, 585 irreducible k-points): 20 s on 4 vCPUs (AMD EPYC).", "Together these used 17 vCPU-minutes."]}}